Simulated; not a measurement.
{"material": "amorphous SiO₂/largely crystalline HfO₂ with an oxide layer of 50% Gd and 50% Nb", "family": "dipole layers between amorphous silica and largely crystalline hafnia", "design": {"dopant": "Nb", "codopant": "Gd", "share": 50}, "added_cations_1e14_per_cm2": {"Gd": 3.63, "Nb": 3.63}, "method": "Learned potentials made this structure. NEP89 quenched the two films, and PET-MAD relaxed them, and then, with every mass set to 25 u, melted the middle of the stack at 5000 K, held it at 3200 K for 4.5 ps, cooled it to 1400 K in 9 ps and then to 100 K, and relaxed it. r²SCAN in VASP at 420 eV (PAW, Γ point, dipole correction) then relaxed it for up to 12 steps, towards 0.12 eV/Å. Atoms tagged 0 stayed where the potentials put them, and those tagged 2 moved as one body. A threshold shift is the vacuum step of a blank, which is the same stack with a layer of HfO₂, less this stack's. The learned potential is poor for open 4f shells, so it melted Y in place of Gd, and only the DFT relaxation tells the two apart. There Gd is trivalent, with its 4f electrons held in the core, so their levels are left out of the gap. Our DFT code has no PAW file of Eu, Gd or Yb with 4f in the core, so VASP calculated these cells. The undoped ones are our DFT code's.", "check_against_measurements": "This method missed its check: for six elements, differences between mean shifts were 0.32 V off, where 0.25 was allowed and predicting no change gives 0.44. That supports a large change's direction, and not its size. The other quantities are unchecked. Measured with Gd alone, in other stacks: about −0.35 V from a cap of unknown dose, though +0.11 V without the gate's silicon overlayer (Caraveo-Frescas et al., Applied Physics Letters, 2012). No measured shift was compared for Nb.", "limits": "There is no silicon channel, gate metal or fixed charge, and the layer was put at the interface by hand. The potentials have no explicit long-range electrostatics. PET-MAD's energies favour large dipoles more than r²SCAN's do, so it probably exaggerates differences between layers. The slab's free faces can set its gap. The melt's height is fixed by an assumed volume for each oxide, which the added thickness mostly repeats.", "note": "This is one small glass. Its step scatters from glass to glass by 0.6 to 1.2 V, depending on the layer, so only the mean of many is a prediction. A state's shares are of its weight inside VASP's PAW spheres, and another division would give other shares.", "zero_of_the_shifts": "The blank only adds HfO₂ to HfO₂, which should shift nothing, yet its vacuum step lies 0.26 ± 0.05 V from that of the stack with no layer, for an unknown cause. So the zero of these shifts is unsure by about that much, and those from the blank were mostly more negative than the measured ones. This layer's mean shift is negative from the blank and positive from the stack with no layer, so the calculation doesn't show which way it moves a threshold.", "threshold_shift_of_all_cells_V": {"mean": -0.213, "standard_error": 0.074, "cells": 127, "mean_from_the_stack_with_no_layer": 0.05}, "r2SCAN": {"vacuum_step_hafnia_less_silica_eV": -1.027, "slab_gap_eV": 3.255, "highest_filled_state_shares": {"Si": 0.0, "O": 0.95, "Hf": 0.05, "Gd": 0.0, "Nb": 0.0}, "lowest_empty_state_shares": {"Si": 0.0, "O": 0.14, "Hf": 0.04, "Gd": 0.01, "Nb": 0.8}, "threshold_shift_V": -0.516, "largest_force_left_eV_per_angstrom": 0.17, "dopants": {"Gd": {"effective_coordination_number": 5.23, "oxygen_bond_angstrom": 2.273, "share_of_its_oxygens_on_Si": 0.33, "share_of_its_oxygens_on_Hf": 0.62}, "Nb": {"effective_coordination_number": 4.31, "oxygen_bond_angstrom": 1.911, "share_of_its_oxygens_on_Si": 0.11, "share_of_its_oxygens_on_Hf": 0.72}}, "Si_O_Si_bridges": 44, "oxygens_on_one_Si": 9, "O_O_bonds": 0}, "structure_from_the_learned_potentials": {"cell_angstrom": [10.5, 10.5, 29.0], "elements": "Si O Si Si Si O O O O Si O O Si O O O O O Si O O Si O O Si Si O Si O Si O O O O Si O O Si O Si O O O Si Si O Si Si Si O Si O O O Si O O O O O O O O Si O O O O O Si O O Hf O Hf O O O O O O Hf O O O Hf Hf O Hf O O Hf Hf Hf O O Hf O Hf O O Hf Hf Hf O Hf O O O Hf O O Hf Hf Hf O O O O O O Hf O O Hf O O O O O O O O O O Hf O O Hf Hf O O O O O O Gd Gd Gd O O Nb O O O O O O Nb O O Nb O Gd O Nb O O", "tags": "000010011100010000011100110110011101101110000110110000111001101111001000221212122212212122222111211121122122221122122121122111222221111112111111111111111111111111111111", "positions_angstrom": [[8.664, 9.329, 6.004], [10.185, 8.838, 5.944], [7.684, 6.596, 5.858], [7.259, 2.282, 8.283], [8.018, 8.636, 11.344], [2.057, 10.131, 5.926], [5.978, 1.662, 7.49], [2.637, 5.459, 11.318], [4.921, 6.235, 12.538], [2.769, 2.351, 8.896], [9.453, 3.037, 5.011], [3.985, 9.291, 7.401], [4.941, 5.082, 6.031], [10.379, 1.289, 10.542], [10.035, 4.465, 7.26], [1.264, 8.725, 7.989], [8.048, 9.364, 7.524], [1.68, 3.224, 8.057], [7.469, 8.053, 8.324], [3.969, 8.678, 12.41], [3.258, 7.714, 9.3], [4.249, 7.424, 13.403], [6.226, 5.941, 5.514], [8.746, 0.332, 5.394], [5.225, 4.364, 8.94], [4.25, 5.19, 11.492], [8.416, 2.32, 7.168], [8.775, 1.15, 10.823], [4.116, 3.208, 9.102], [5.539, 1.998, 5.944], [4.389, 0.881, 5.674], [0.137, 5.944, 12.258], [0.949, 7.391, 10.336], [7.86, 1.393, 9.486], [3.386, 0.126, 6.715], [2.346, 1.867, 10.401], [0.571, 4.924, 9.739], [2.026, 5.938, 5.878], [8.697, 10.076, 11.222], [5.052, 9.645, 11.616], [6.721, 3.702, 8.902], [6.88, 1.986, 5.021], [7.811, 8.13, 5.256], [4.512, 8.522, 8.702], [0.859, 4.606, 8.174], [8.26, 2.116, 11.968], [1.328, 0.722, 10.987], [1.22, 8.806, 6.368], [1.084, 5.899, 10.954], [5.07, 5.456, 10.109], [9.922, 4.499, 5.631], [8.8, 5.603, 5.235], [1.813, 5.718, 7.479], [5.887, 7.891, 8.183], [9.404, 6.291, 13.389], [7.152, 1.813, 16.803], [6.548, 8.96, 12.07], [4.932, 5.23, 7.634], [3.539, 5.602, 5.412], [1.763, 9.832, 10.28], [1.475, 0.513, 12.619], [0.9, 5.006, 5.114], [4.963, 9.466, 9.994], [1.796, 8.432, 9.473], [7.907, 7.973, 9.877], [8.128, 5.353, 13.133], [4.967, 3.49, 5.72], [1.839, 7.519, 5.625], [8.766, 7.804, 12.513], [8.409, 1.913, 5.597], [7.998, 6.759, 7.472], [3.024, 1.074, 7.958], [6.198, 5.239, 22.464], [7.309, 3.489, 22.173], [4.529, 0.061, 19.811], [10.03, 10.486, 21.976], [9.646, 5.321, 18.498], [7.64, 1.74, 23.987], [1.143, 3.517, 18.246], [4.831, 1.736, 23.939], [10.03, 3.482, 21.971], [3.533, 10.486, 23.562], [1.138, 10.267, 18.044], [2.061, 10.485, 22.17], [7.311, 10.491, 22.174], [1.81, 8.503, 17.553], [0.946, 1.736, 22.452], [6.087, 5.131, 20.375], [0.948, 8.736, 22.455], [2.389, 8.737, 23.985], [2.388, 1.739, 23.978], [8.785, 3.486, 23.56], [0.947, 5.235, 22.453], [10.254, 3.534, 19.731], [6.148, 1.776, 20.338], [2.942, 6.809, 14.108], [6.198, 8.74, 22.462], [3.193, 0.812, 14.916], [7.076, 8.694, 18.717], [10.252, 7.842, 17.714], [4.782, 10.489, 21.979], [4.842, 3.419, 19.825], [1.959, 5.198, 14.725], [8.785, 10.488, 23.562], [7.642, 5.237, 23.989], [9.666, 6.281, 16.467], [10.083, 1.737, 23.932], [4.832, 5.238, 23.938], [2.06, 6.986, 22.171], [6.195, 1.739, 22.462], [3.358, 9.106, 19.134], [4.827, 3.748, 11.944], [3.534, 6.985, 23.563], [3.531, 3.486, 23.562], [10.343, 6.95, 19.709], [10.028, 6.985, 21.972], [4.831, 8.736, 23.935], [8.478, 3.171, 15.182], [2.388, 5.236, 23.984], [0.545, 1.752, 20.314], [5.979, 10.494, 18.42], [8.787, 6.987, 23.563], [7.641, 8.743, 23.989], [7.834, 5.305, 16.806], [10.422, 0.042, 19.51], [1.19, 6.053, 16.591], [4.78, 6.987, 21.978], [10.083, 5.234, 23.928], [4.78, 3.486, 21.98], [2.06, 3.488, 22.167], [10.083, 8.732, 23.931], [8.481, 0.107, 15.082], [8.405, 10.186, 19.269], [5.827, 8.73, 20.311], [3.596, 4.924, 19.249], [6.634, 3.706, 16.1], [8.252, 7.17, 19.486], [7.31, 6.99, 22.179], [7.442, 1.519, 18.737], [7.484, 5.259, 18.866], [0.687, 5.198, 20.42], [6.924, 8.386, 16.62], [6.032, 3.696, 18.147], [8.968, 7.293, 14.825], [3.685, 1.829, 19.531], [1.49, 9.119, 15.53], [4.01, 2.251, 13.351], [7.504, 8.806, 14.394], [7.041, 3.643, 12.714], [0.406, 1.44, 15.369], [3.663, 7.625, 16.893], [2.19, 4.958, 17.913], [10.391, 5.468, 14.611], [0.552, 8.774, 20.302], [5.808, 3.017, 14.437], [2.42, 3.661, 13.718], [1.916, 6.85, 18.883], [9.443, 1.565, 17.93], [9.06, 1.594, 15.973], [5.422, 5.428, 15.826], [5.376, 7.927, 14.519], [5.355, 7.133, 16.416], [4.922, 0.621, 12.164], [4.139, 7.094, 19.808], [5.881, 6.844, 18.332], [1.573, 0.203, 14.576], [3.016, 4.42, 16.376], [8.264, 3.383, 19.484]]}, "structure_after_r2SCAN": {"cell_angstrom": [10.5, 10.5, 29.0], "elements": "Si O Si Si Si O O O O Si O O Si O O O O O Si O O Si O O Si Si O Si O Si O O O O Si O O Si O Si O O O Si Si O Si Si Si O Si O O O Si O O O O O O O O Si O O O O O Si O O Hf O Hf O O O O O O Hf O O O Hf Hf O Hf O O Hf Hf Hf O O Hf O Hf O O Hf Hf Hf O Hf O O O Hf O O Hf Hf Hf O O O O O O Hf O O Hf O O O O O O O O O O Hf O O Hf Hf O O O O O O Gd Gd Gd O O Nb O O O O O O Nb O O Nb O Gd O Nb O O", "tags": "000010011100010000011100110110011101101110000110110000111001101111001000221212122212212122222111211121122122221122122121122111222221111112111111111111111111111111111111", "positions_angstrom": [[8.664, 9.329, 6.004], [10.185, 8.838, 5.944], [7.684, 6.596, 5.858], [7.259, 2.282, 8.283], [7.996, 8.599, 11.309], [2.057, 10.131, 5.926], [5.978, 1.662, 7.49], [2.601, 5.484, 11.155], [4.755, 6.3, 12.487], [2.79, 2.364, 8.875], [9.453, 3.037, 5.011], [3.985, 9.291, 7.401], [4.941, 5.082, 6.031], [10.362, 1.25, 10.403], [10.035, 4.465, 7.26], [1.264, 8.725, 7.989], [8.048, 9.364, 7.524], [1.68, 3.224, 8.057], [7.469, 8.053, 8.324], [3.856, 8.751, 12.226], [3.258, 7.724, 9.32], [3.944, 7.48, 13.235], [6.226, 5.941, 5.514], [8.746, 0.332, 5.394], [5.242, 4.381, 8.94], [4.2, 5.233, 11.409], [8.416, 2.32, 7.168], [8.779, 1.084, 10.772], [4.127, 3.222, 9.088], [5.539, 1.998, 5.944], [4.389, 0.881, 5.674], [0.181, 5.896, 12.321], [0.894, 7.395, 10.32], [7.826, 1.358, 9.475], [3.386, 0.126, 6.715], [2.361, 1.878, 10.387], [0.484, 4.925, 9.72], [2.026, 5.938, 5.878], [8.711, 10.015, 11.18], [5.037, 9.677, 11.536], [6.729, 3.696, 8.914], [6.88, 1.986, 5.021], [7.811, 8.13, 5.256], [4.512, 8.522, 8.702], [0.859, 4.606, 8.174], [8.311, 1.992, 11.974], [1.302, 0.734, 10.905], [1.22, 8.806, 6.368], [1.034, 5.894, 10.916], [5.096, 5.506, 10.078], [9.922, 4.499, 5.631], [8.8, 5.603, 5.235], [1.813, 5.718, 7.479], [5.887, 7.891, 8.183], [9.107, 6.194, 13.204], [6.77, 1.731, 16.568], [6.5, 8.918, 11.999], [4.932, 5.23, 7.634], [3.539, 5.602, 5.412], [1.756, 9.83, 10.263], [1.449, 0.624, 12.538], [0.9, 5.006, 5.114], [4.972, 9.533, 9.921], [1.784, 8.422, 9.472], [7.901, 7.934, 9.857], [7.932, 5.27, 12.638], [4.967, 3.49, 5.72], [1.839, 7.519, 5.625], [8.777, 7.726, 12.402], [8.409, 1.913, 5.597], [7.998, 6.759, 7.472], [3.024, 1.074, 7.958], [5.658, 5.15, 22.172], [6.77, 3.4, 21.882], [4.048, -0.022, 19.519], [9.492, 10.398, 21.684], [9.15, 5.24, 18.223], [7.101, 1.651, 23.696], [0.611, 3.529, 17.857], [4.292, 1.648, 23.648], [9.49, 3.393, 21.68], [2.994, 10.397, 23.271], [0.574, 10.139, 17.766], [1.522, 10.397, 21.879], [6.772, 10.402, 21.882], [1.302, 8.384, 17.292], [0.407, 1.647, 22.161], [5.561, 5.03, 20.096], [0.408, 8.647, 22.164], [1.85, 8.648, 23.694], [1.849, 1.65, 23.687], [8.246, 3.397, 23.269], [0.408, 5.146, 22.162], [9.772, 3.427, 19.402], [5.636, 1.69, 20.064], [2.578, 6.866, 13.804], [5.659, 8.652, 22.17], [2.948, 0.952, 14.881], [6.642, 8.622, 18.508], [9.728, 7.752, 17.471], [4.242, 10.4, 21.688], [4.319, 3.318, 19.551], [1.472, 5.245, 14.271], [8.246, 10.4, 23.271], [7.103, 5.148, 23.698], [9.207, 6.159, 16.281], [9.544, 1.648, 23.64], [4.293, 5.149, 23.647], [1.521, 6.897, 21.88], [5.656, 1.651, 22.171], [2.856, 9.055, 18.829], [4.708, 3.769, 11.833], [2.995, 6.896, 23.272], [2.992, 3.397, 23.271], [9.848, 6.852, 19.464], [9.489, 6.896, 21.68], [4.292, 8.647, 23.644], [7.989, 3.133, 14.893], [1.849, 5.147, 23.693], [0.08, 1.682, 20.04], [5.53, 10.416, 18.161], [8.248, 6.898, 23.272], [7.102, 8.654, 23.698], [7.318, 5.199, 16.587], [9.944, -0.038, 19.272], [0.78, 6.222, 16.234], [4.241, 6.898, 21.687], [9.544, 5.146, 23.637], [4.241, 3.398, 21.688], [1.521, 3.399, 21.876], [9.544, 8.643, 23.64], [8.291, 0.036, 14.974], [7.943, 10.128, 18.998], [5.326, 8.666, 20.039], [3.135, 4.808, 18.857], [6.145, 3.594, 15.902], [7.771, 7.066, 19.252], [6.77, 6.901, 21.887], [6.96, 1.453, 18.502], [6.99, 5.18, 18.632], [0.153, 5.087, 20.146], [6.543, 8.294, 16.472], [5.545, 3.537, 17.913], [8.462, 7.095, 14.652], [3.193, 1.729, 19.247], [1.251, 9.14, 15.332], [3.624, 2.243, 13.034], [7.169, 8.788, 14.347], [6.913, 3.423, 12.646], [0.095, 1.574, 15.24], [3.188, 7.372, 16.793], [1.728, 4.947, 17.506], [9.89, 5.27, 14.466], [0.043, 8.678, 20.04], [5.378, 2.91, 14.263], [2.017, 3.714, 13.327], [1.378, 6.757, 18.637], [9.019, 1.588, 17.788], [8.728, 1.622, 15.797], [4.936, 5.305, 15.585], [4.962, 7.992, 14.439], [4.909, 7.006, 16.222], [4.987, 0.647, 12.112], [3.625, 7.0, 19.509], [5.456, 6.744, 18.124], [1.328, 0.313, 14.514], [2.465, 4.397, 15.91], [7.774, 3.325, 19.243]]}, "run_times": ["melt and quench of 2 cells with the learned potential PET-MAD, 64 runs (168 atoms): 2,176 to 6,065 s each on 4 vCPUs (AMD EPYC, Intel Xeon).", "r²SCAN relaxation in VASP, 128 runs (168 atoms): 936 to 8,833 s each on 16 vCPUs (AMD EPYC, Intel Xeon).", "HSE06 single point in VASP, 4 runs (168 atoms): 1,689 to 2,091 s each on 16 vCPUs (AMD EPYC)."]}